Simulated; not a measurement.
{"formula": "Na2MgMn2O6", "space_group": "C2/m", "property": "refractive index and optical absorption", "method": {"name": "r²SCAN+U by independent particles, moved to HSE06's gap, without excitons, local fields, phonons or spin–orbit coupling", "program": "dft", "known_error": "We have no test on magnets, and in our tests on 54 other crystals with direct gaps over 1.2 eV, it missed the refractive index measured below the gap by 3% on average."}, "notes": ["In a magnet one shift for all transitions is crude, and those within an ion's own shell, which colour many such crystals, are missing.", "The onsets share the error of HSE06's gap. In our tests on 44 magnetic insulators of 3d metals, HSE06 missed the measured gap, mostly an edge of absorption, by 0.7 eV on average, and was usually too wide.", "Coordinates of k are in the reciprocal axes of the conventional cell.", "The remaining notes are on the crystal's structure and ground state.", "In our tests on oxides, the gap in r²SCAN with a U missed measured ones by 0.5 eV on average, and was about as often too wide as too narrow.", "r²SCAN+U can choose the wrong magnetic order, or give one to a crystal that really has none."], "caution": "The crystal's structure or ground state is in some doubt; see the notes after the results.", "values": {"refractive_index_at_long_wavelengths": 2.07, "electronic_permittivity": 4.27, "refractive_index_at_589_nm": 2.15, "refractive_index_at_589_nm_by_polarisation": {"perpendicular to the ab plane": 1.97, "along b": 2.24, "along a": 2.24}, "birefringence_at_long_wavelengths": 0.226, "birefringence_at_589_nm": 0.265, "abbe_number": 17, "onset_of_direct_absorption_at_1_per_μm_eV": 4.0, "onset_above_band_gap_eV": 0.19, "onset_of_direct_absorption_at_10_per_μm_eV": 4.08, "direct_absorption_at_589_nm_per_μm": 0, "efficiency_of_an_ideal_solar_cell_0.5_μm_thick_by_direct_absorption_percent": 0.0}, "structure": {"cell": {"a": 5.003, "b": 8.765, "c": 5.662, "beta": 106.68}, "sites": [["Na", "4g", 0, 0.1632, 0], ["Mg", "2c", 0, 0, 0.5], ["Mn", "4h", 0, 0.3347, 0.5], ["O", "4i", 0.2886, 0, 0.3124], ["O", "8j", 0.2353, 0.1794, 0.6878]], "relaxed_in": "r²SCAN+U (U = 1.7 eV on Mn)", "starting_structure": "a guess, made by putting other elements into another crystal's structure, and relaxing or resizing it with learned potentials"}, "ground_state": {"method": "r²SCAN+U", "program": "dft", "energy_above_hull_meV_per_atom": 0, "magnetic_order": "ferromagnetic", "kind_of_order_is_decided_in_this_method": false}, "notes_on_the_results": {"notes": ["Every transition is moved up by 1.27 eV, which makes the least direct gap 4.00 eV, as in HSE06. The band gap in HSE06 is 3.81 eV, and without phonons nothing is absorbed between the two.", "The transition across r²SCAN+U's least direct gap, at a point near k = (0.21, 1, 0.24), is weak: its Kane energy 2|p|²/m is 0.26 eV, as a mean over polarisations. The first transition at that point whose mean Kane energy is 1 eV or more lies 1.11 eV higher. But absorption is strong just above that gap, so the transition across the least direct gap doesn't describe the edge.", "The polarisations' onsets lie close together: their spread, from where one reaches 1 per μm to where all do, is 0.04 eV.", "Up to 11 eV, the mean ε₂, smoothed by 0.1 eV, has peaks of 7.8 at 5.6 eV and 3.0 at 8.9 eV.", "The remaining notes are on the crystal's structure and ground state.", "The magnetic order is undecided, since the lowest states are too close to rank with confidence.", "The gap depends on the order: in r²SCAN+U and on the same k-points, another state, with opposed spins and no net moment, has a gap that is 0.13 eV wider."]}, "run_times": {"this_property": ["HSE06 single point with band energies (11 atoms, 4×4×4 k-mesh, bands at 3 k-points, spin-polarised): 36 s on 16 vCPUs (Intel Xeon).", "r²SCAN+U single point with independent-particle optics (11 atoms, 360 k-points, 89 bands, k·p interpolation between the k-points, spin-polarised): 37 s on 16 vCPUs (AMD EPYC).", "r²SCAN+U single point with independent-particle optics (11 atoms, 360 k-points, 1 k-point for the optics, 27 empty bands, spin-polarised): 21 s on 16 vCPUs (AMD EPYC).", "Together these used 25 vCPU-minutes."]}}